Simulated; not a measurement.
{"formula": "Mg2Si", "space_group": "Pnma", "property": "lattice thermal conductivity", "of": {"temperature_K": 300}, "method": {"name": "the phonons' Boltzmann equation with three-phonon, four-phonon and isotope scattering but none by electrons, and wave-like tunnelling between branches, on forces from r²SCAN", "program": "The DFT code, phono3py 4.13 and FourPhonon 1.3, with our own scripts for the force constants", "known_error": "In our test on six metals, against the lattice's part in published calculations that have the electrons' scattering, three came within 15% and three were about 2 to 4 times too high, and four carbides and nitrides that we checked for their high values were 4 to 9 times too high."}, "notes": ["The conductivity is a mean over directions, for the perfect lattice as it is at 0 K, whether or not that survives to this temperature.", "The force constants were fitted to the forces in 118 randomly displaced supercells, without the long-range forces of Born charges, which need a gap.", "In r²SCAN the crystal has no gap, or one of under 0.1 eV. Heat that electrons carry, which is most of a good metal's, is left out, and so is their scattering of phonons. In our test, InAs, InSb and black phosphorus, whose calculated gaps are under 0.1 eV, came within 13% of their measured conductivities. Cu, TiC and θ-TaN came within 15% of the lattice's part in published calculations that have that scattering, but W was 4 times as high. Al was about 2 to 3.5 times as high as published even without it.", "The strongest bonds set the cubic forces' share, which says little of a loosely held atom.", "The carriers' medians are weighted by the heat that each mode carries, and that of the free path needn't be the product of the other two. These medians follow whichever modes still carry the heat, so more scattering can raise them.", "Branches are counted from the lowest at each wavevector.", "The phonons' mesh has 637 wavevectors, and a listed mode's share of the heat is that of all its equivalent wavevectors together. The modes nearest Γ also stand for the longer waves that the mesh misses, so their shares, and those of the lowest frequencies, depend on the mesh.", "Tunnelling between branches is in the conductivity, and is left out of the shares of the heat and of the medians. Tunnelling isn't calculated again for any figure in grains, with one isotope or without four-phonon scattering.", "The grains' walls are taken to scatter every phonon.", "The heat capacity and the diffusivity too are the vibrations' alone.", "The supercells' electrons are smeared by 0.2 eV, which weakens any anomaly that comes from the Fermi surface.", "Wavevectors q are in the reciprocal axes of the conventional cell."], "structure": {"cell": {"a": 6.993, "b": 4.197, "c": 7.992}, "sites": [["Mg", "4c", 0.0315, 0.25, 0.1661], ["Mg", "4c", 0.1402, 0.25, 0.5612], ["Si", "4c", 0.253, 0.25, 0.8759]], "relaxed_in": "r²SCAN", "starting_structure": "a calculated one from the Open Quantum Materials Database"}, "values": {"conductivity_W_per_m_K": 2.2, "conductivity_by_axis_W_per_m_K": {"a": 2.2, "b": 2.0, "c": 2.4}, "isotopically_pure_conductivity_W_per_m_K": 2.2, "conductivity_in_100_nm_grains_W_per_m_K": 1.9, "lattice_thermal_diffusivity_mm2_per_s": 1.1, "isochoric_heat_capacity_MJ_per_m3_K": 1.93, "heat_carriers": {"median_free_path_nm": 8.0, "median_speed_km_per_s": 3.3, "median_lifetime_ps": 2.3, "percent_of_heat_capacity_that_carries_half_the_heat": 1.4}, "frequency_below_which_heat_is_carried_cm-1": {"50%": 81, "90%": 210}, "percent_of_heat_by_frequency_cm-1": {"0 to 50": 25, "50 to 75": 21, "75 to 100": 19, "100 to 125": 9, "125 to 150": 4, "150 to 175": 5, "175 to 200": 5, "200 to 225": 3, "225 to 250": 4, "over 250": 4}, "percent_of_heat_by_branch": {"1": 14, "2": 23, "3": 25, "4": 8, "5": 3, "6": 1, "7 to 36": 25}, "modes_that_carry_the_most_heat": [{"branch": 3, "at": "q = (0, 0, 1/7)", "equivalent_wavevectors": 2, "frequency_cm-1": 46, "speed_km_per_s": 7.6, "lifetime_ps": 14, "percent_of_heat": 4.1}, {"branch": 3, "at": "q = (0, 1/13, 0)", "equivalent_wavevectors": 2, "frequency_cm-1": 43, "speed_km_per_s": 6.8, "lifetime_ps": 13, "percent_of_heat": 3.2}, {"branch": 3, "at": "q = (1/7, 0, 1/7)", "equivalent_wavevectors": 4, "frequency_cm-1": 62, "speed_km_per_s": 6.7, "lifetime_ps": 6.9, "percent_of_heat": 2.9}, {"branch": 3, "at": "q = (1/7, 0, 0)", "equivalent_wavevectors": 2, "frequency_cm-1": 46, "speed_km_per_s": 6.7, "lifetime_ps": 8.8, "percent_of_heat": 2.4}, {"branch": 2, "at": "q = (1/7, 1/13, 0)", "equivalent_wavevectors": 4, "frequency_cm-1": 38, "speed_km_per_s": 3.9, "lifetime_ps": 16, "percent_of_heat": 2.3}, {"branch": 3, "at": "q = (1/7, 1/13, 1/7)", "equivalent_wavevectors": 8, "frequency_cm-1": 69, "speed_km_per_s": 6.2, "lifetime_ps": 3.5, "percent_of_heat": 2.2}, {"branch": 2, "at": "q = (0, 1/13, 1/7)", "equivalent_wavevectors": 4, "frequency_cm-1": 37, "speed_km_per_s": 4.2, "lifetime_ps": 13, "percent_of_heat": 2.0}, {"branch": 2, "at": "q = (1/7, 0, 1/7)", "equivalent_wavevectors": 4, "frequency_cm-1": 41, "speed_km_per_s": 4.3, "lifetime_ps": 9.0, "percent_of_heat": 1.6}], "heat_capacity_weighted_anharmonic_linewidth_percent_of_frequency": 3.2, "cubic_forces_at_classical_thermal_displacements_percent_of_harmonic": 21, "four_phonon_percent_of_heat_carrying_phonons_scattering": 14, "tunnelling_percent_of_conductivity": 14}, "measured": ["Measured on Mg2Si (Fm-3m): thermal conductivity 8.2 W/(m K) (300 K).", "Measured on Mg2Si (Fm-3m): thermal conductivity 8 W/(m K) (300 K, lattice part, approximate).", "Measured on Mg2Si (antifluorite, Fm-3m): thermal conductivity 7.9 W/(m K) (lattice part).", "Measured on Mg2Si (Fm-3m): thermal conductivity 7.9 W/(m K) (300 K).", "Measured on Mg2Si (Fm-3m): thermal conductivity 7.9 W/(m K) (298 K, lattice part).", "Measured on Mg2Si (Fm-3m): thermal conductivity 7.91 W/(m K)."], "ground_state": {"method": "r²SCAN", "program": "dft", "energy_above_hull_meV_per_atom": 89, "magnetic_order": "none"}, "notes_on_the_results": {"notes": ["The conductivity would be 16% higher without four-phonon scattering, and unchanged in the relaxation-time approximation.", "Our own correction for the longest sound waves, which phono3py's mesh samples poorly, gives 10% of the conductivity.", "A separate calculation of its harmonic spectrum, by frozen waves, found no imaginary mode at its own wavevectors.", "The remaining notes are on the crystal's structure and ground state.", "The crystal lies 89 meV per atom above another structure of this formula, a measured one (COD 1537740) in space group Fm-3m."]}, "run_times": {"this_property": ["Drawing of randomly displaced supercells: 2 s on 4 vCPUs (AMD EPYC).", "r²SCAN single point, 122 runs: from 16 s (36 atoms, 3×3×3 k-mesh) to 2.7 min (60 atoms, 3×3×3 k-mesh) on 16 vCPUs, summing to 89 min.", "phono3py and FourPhonon, phonon Boltzmann transport with three-phonon scattering and randomly sampled four-phonon processes, after a fit of force constants to given forces (12 atoms, 637 three-phonon q-points): 2.2 min on 16 vCPUs (Intel Xeon).", "Together these used 24 vCPU-hours."]}}